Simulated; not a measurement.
{"formula": "SrCaRuO4", "space_group": "I4mm", "property": "band gap", "method": {"name": "HSE06, without phonons or spin–orbit coupling", "program": "dft", "known_error": "In our tests HSE06 and r²SCAN disagreed on which magnets are half-metals, as on Co₂MnSi and Co₂FeSi, and we have no test of one spin's gap against measurement."}, "notes": ["HSE06 exaggerates a metal's splitting of the spins, and can make a half-metal of one that really has no such gap, or no moments.", "The calculation keeps the crystal's symmetry, so it could miss a gap that needs orbitals or charges to order, or atoms to pair.", "Spin–orbit coupling, which is left out, can open a gap in a partly filled 4d or 5d shell.", "The remaining notes are on the crystal's structure and ground state.", "Without a U, r²SCAN can turn an insulating oxide or halide with moments into a metal.", "r²SCAN can give a metal moments that are too large, or that the real one lacks, and can choose the wrong order."], "caution": "Some of these results are doubtful; see the notes after them.", "structure": {"cell": {"a": 3.862, "c": 12.347}, "sites": [["Sr", "2a", 0, 0, 0], ["Ca", "2a", 0, 0, 0.2934], ["Ru", "2a", 0, 0, 0.6478], ["O", "2a", 0, 0, 0.479], ["O", "2a", 0, 0, 0.8098], ["O", "4b", 0, 0.5, 0.1516]], "relaxed_in": "r²SCAN", "starting_structure": "a calculated one from the Alexandria database"}, "values": {"band_gap_eV": 0.0, "gap_of_one_spin_eV": 1.61}, "ground_state": {"method": "r²SCAN", "program": "dft", "energy_above_hull_meV_per_atom": 61, "band_gap_eV": 0.0, "magnetic_order": "ferromagnetic", "kind_of_order_is_decided_in_this_method": false}, "notes_on_the_results": {"notes": ["It is a half-metal in HSE06: the majority spin has a gap of 1.61 eV, with the Fermi level about 1.0 eV above the gap's lower edge.", "HSE06's state is the lower of two that were found with the d or f orbitals filled differently, by 2 meV per atom.", "In r²SCAN it is a half-metal too.", "The remaining notes are on the crystal's structure and ground state.", "The magnetic order is undecided, since the lowest states are too close to rank with confidence.", "The Ru ions lie on a symmetry axis and, by a rough count from the net moment, may have their d level partly filled, and no run started from a Jahn–Teller distortion that alternates from ion to ion. So r²SCAN could have missed a gap that needs such a distortion, or an order of the orbitals or charges.", "The ground state leaves out spin–orbit coupling, which is strong on Ru, and can change or remove the moments, and with them the order and any gap."]}, "run_times": {"this_property": ["HSE06 single point with band energies, 2 runs (7 atoms, 147 k-points, bands at 6 k-points, spin-polarised): 27 to 34 s each on 16 vCPUs (AMD EPYC).", "PBEsol+U single point (7 atoms, 32 k-points, spin-polarised): 3 s on 4 vCPUs (AMD EPYC).", "PBEsol+U search for the lowest filling of the orbitals (7 atoms, 32 k-points, spin-polarised, light settings): 32 s on 4 vCPUs (AMD EPYC).", "PBEsol+U single point, 3 runs (7 atoms, 32 k-points, spin-polarised): 6 to 7 s each on 4 vCPUs (AMD EPYC), summing to 19 s.", "Together these used 20 vCPU-minutes."]}}